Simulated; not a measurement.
{"subject": "Diffusion of one V adatom on Nb(110)", "series": ["Adatoms on Nb(110), in which the adatom changes", "V adatoms on metals' bcc (110) faces, in which the substrate's metal changes"], "substrate": "The cell has Nb₆₄ and one adatom, in 11.41 × 11.41 Å at 109°, and is 22.5 Å high. It was cut from the bcc crystal (a = 3.294 Å in r²SCAN+rVV10), with close-packed rows along x, and its lowest 32 atoms are held. The clean slab was relaxed in each semilocal method, also from one random shake, which found nothing lower by over 0.02 eV. No other reconstruction was tried, whatever the real face does.", "method": {"r²SCAN+rVV10": "Plane-wave PAW in the DFT code, with a cutoff of 450 eV (the middle of a smooth one), 3 × 3 k-points centred on Γ, Gaussian smearing of 0.15 eV extrapolated to zero, and a dipole correction. Spin is collinear, with a free moment. Each site and saddle is converged to 0.03 eV/Å on DFT's own forces, and each saddle's DFT curvature along its path is negative or nearly zero, unless a doubt says otherwise. Forces had an SCF tolerance of 1e-6 eV an atom, which is looser than the default. Each energy had the default, and the program's search for lower electronic states.", "PBEsol": "Converged in the same way at its own lattice constant (-0.7%), with a cutoff of 420 eV. Its points began at r²SCAN+rVV10's, and it had no search of its own for other sites or paths.", "RPBE": "Converged in the same way at its own lattice constant (+1.1%), with a cutoff of 420 eV. Its points began at r²SCAN+rVV10's, and it had no search of its own for other sites or paths.", "search": "The learned potential PET-OMat-S v1.0.0, corrected to this case's 11 r²SCAN+rVV10 points, proposed the structures. From 6 unlike places it found 1 site and traced 2 paths between sites, and 2 exchanges with one surface atom, of which DFT followed the lowest if it came within about 0.6 eV of the hops. Every energy here is DFT's, but which sites a saddle joins, and the stability of each point in other directions, rest on that corrected potential. An exchange that DFT didn't follow can still end far below the adatom's lowest site.", "left_out": "The energies have no zero-point or thermal part, and no spin–orbit coupling. The cell is neutral, and the surface has no defects but those named."}, "known_errors": ["Against 87 measured barriers on flat faces, mostly of metals, r²SCAN+rVV10's median error is 26% (0.08 eV), more often too high than too low, which misses our mark of 20%. Between cases that share an adatom or a substrate and differ by over 0.1 eV, it has the right order in 169 of 186 pairs, with a mean error of 47% of the mean difference. The measurements have errors too, and those of different laboratories sometimes differ severalfold. On the 67 that all three have, the median errors are 25% in r²SCAN+rVV10, 26% in PBEsol and 19% in RPBE.", "Against 26 measured adsorption energies of metal atoms, nearly all on metals, r²SCAN+rVV10's median error is 26% (0.53 eV; always guessing the measured median gives 15%), and it binds too strongly in 21. That misses our mark of 10%.", "A harder search from other starts, begun on another potential, was made for 24 random cases of this sort. It changed none of 31 barriers by over 0.03 eV, and 2 more had a value in only one of the searches. Rearranged structures are only met by chance, and it met one over 0.1 eV below the usual search's lowest in 1 of those cases. In one its lowest site was 1.6 eV (20%) higher.", "In 15 random cases on flat metals, two more layers with a finer k-mesh and more vacuum changed barriers by a mean of 0.01 eV (2% of their mean size) and at most 0.03 eV, and adsorption energies by a mean of 0.04 eV (1% or less of their mean size) and at most 0.14 eV. In 1 case the larger cell gave no barrier. In one more the two cells' lowest sites were unlike structures, 2.8 eV apart.", "In 11 random cases on flat metals, a wider cell changed barriers by a mean of 0.01 eV (3% of their mean size) and at most 0.07 eV, and adsorption energies by a mean of 0.04 eV (1% of their mean size) and at most 0.11 eV. In one more the two cells' lowest sites were unlike structures, 1.1 eV apart."], "meanings": "An adsorption energy is from the clean slab and the free atom, and is negative where the atom binds. A barrier for hopping is the highest saddle on the lowest route that was found from the adatom's lowest site to a copy of it, less that site's energy. A structure counts as rearranged, and not as a site, if an atom of the slab has left its place, or if the adatom lies over 2 Å below where it would touch the slab from above (by covalent radii).", "energies_eV": {"barrier for hopping, in the easiest direction": {"r²SCAN+rVV10": 0.195, "PBEsol": 0.277, "RPBE": 0.236}, "adsorption energy": {"r²SCAN+rVV10": -3.956, "PBEsol": -4.562, "RPBE": -3.751}}, "agreement_between_methods": ["The barrier for hopping spans 0.082 eV among these 3 methods, or 35% of their mean size.", "The adsorption energy spans 0.811 eV among these 3 methods, or 20% of their mean size.", "They agree on the sign of each energy that more than one of them gives."], "rates_per_second": {"about": "At 25, 100, 250 and 400 °C, for crossing one copy of that saddle from the site that its barrier counts from, by transition-state theory with no tunnelling or recrossing. Every method takes r²SCAN+rVV10's prefactors, which treat the adatom alone, on a held slab, as a quantum harmonic oscillator. The prefactors haven't been checked against measurements, and an error of 0.1 eV in a barrier changes a rate 49-fold at 25 °C and 5.6-fold at 400 °C.", "hopping, in the easiest direction": {"prefactor": "2.0e12, 2.0e12, 2.0e12, 2.0e12 (from vibrations of 1.6, 3.4 and 5.4 THz at the site, and 2.8 and 5.4 THz across the saddle)", "r²SCAN+rVV10": "1.0e9, 4.7e9, 2.7e10, 7.0e10", "PBEsol": "4.2e7, 3.7e8, 4.3e9, 1.7e10", "RPBE": "2.1e8, 1.3e9, 1.1e10, 3.4e10", "fastest_over_slowest": "24, 13, 6.2, 4.1"}}, "routes_in_r²SCAN+rVV10": {"barrier for hopping, in the easiest direction": "Routes of this height span the whole plane. On the corrected potential one of them has 1 move, of 2.9 Å, and advances by (-2.9, 0.0) Å."}, "sites_and_saddles_in_r²SCAN+rVV10": {"lowest site": {"place": "a long bridge (the lattice's own site)", "nearest_neighbours_A": "2 Nb at 2.55, 2 Nb at 2.98", "height_over_the_clean_slab's_outermost_atom_A": 1.87, "most_displaced_atom_of_the_slab": "Nb, by 0.08 Å", "adatom's_Bader_charge_e": 0.08, "adatom's_Hirshfeld_moment_muB": 2.75, "cell's_moment_muB": 2.26, "change_in_the_work_function_eV": -0.43, "atoms_around_the_adatom_A": "V 0.00 0.00 0.00; Nb 0.96 1.35 -1.93; Nb -0.95 -1.35 -1.93; Nb -1.92 1.36 -1.82; Nb 1.93 -1.36 -1.82; Nb 0.00 0.00 -4.15"}, "saddle of the hop": {"energy_over_the_lowest_site_eV": 0.195, "place": "a short bridge", "nearest_neighbours_A": "2 Nb at 2.52", "height_over_the_clean_slab's_outermost_atom_A": 1.96, "most_displaced_atom_of_the_slab": "Nb, by 0.12 Å", "adatom's_Bader_charge_e": 0.09, "adatom's_Hirshfeld_moment_muB": 2.87, "cell's_moment_muB": 2.04, "change_in_the_work_function_eV": -0.47, "adatom's_rough_share_of_the_motion_along_the_path": 0.96, "atoms_around_the_adatom_A": "V 0.00 0.00 0.00; Nb 0.54 -1.40 -2.02; Nb -0.54 1.40 -2.02; Nb -2.31 -1.28 -1.88; Nb 2.31 1.29 -1.88; Nb -3.38 1.37 -1.92; Nb 3.38 -1.37 -1.92"}}, "clean_surface": {"work_function_eV": {"r²SCAN+rVV10": 4.67, "PBEsol": 4.6, "RPBE": 4.35}, "top_layer's_d_band_centre_from_the_Fermi_level_eV": {"r²SCAN+rVV10": {"Nb": 0.98}}}, "free_atom": {"moment_muB": {"r²SCAN+rVV10": 5.0, "PBEsol": 5.0, "RPBE": 5.0}, "has_fractional_occupations_in": ["PBEsol"], "note": "Each is that method's lowest state, while the real atom has 3 unpaired electrons (by ASE's table)."}, "notes_on_the_results": {"doubts": ["The methods give the adatom unlike spins at its lowest site, with 2.7 μB in r²SCAN+rVV10, 1.7 μB in PBEsol and 2.3 μB in RPBE."]}, "run_times": ["r²SCAN+rVV10 relaxation of a bulk metal in the DFT code (1 atoms): 10 s on 8 vCPUs (AMD EPYC).", "r²SCAN+rVV10 relaxation of a clean slab (64 atoms): 424 s on 16 vCPUs (AMD EPYC).", "search for sites and paths on the learned potential PET-OMat-S v1.0.0 (65 atoms): 105 s on 8 vCPUs (AMD EPYC).", "r²SCAN+rVV10 single points that steer the search in the DFT code, 3 runs (65 atoms): 12 to 24 s each on one H100.", "search for sites and paths on the learned potential PET-OMat-S v1.0.0, corrected to the DFT points so far, 2 runs (65 atoms): 106 to 112 s each on 8 vCPUs (AMD EPYC, Intel Xeon).", "r²SCAN+rVV10 points that settle a minimum, and its search for lower states, in the DFT code (65 atoms): 50 s on one H100.", "r²SCAN+rVV10 points that settle a saddle, and its search for lower states, in the DFT code (65 atoms): 50 s on one H100.", "r²SCAN+rVV10 single point of a clean slab, with the search for lower states, in the DFT code (64 atoms): 1,320 s on 16 vCPUs (Intel Xeon).", "r²SCAN+rVV10 states of a free atom in the DFT code (1 atoms): 68 s on 8 vCPUs (AMD EPYC).", "r²SCAN+rVV10 single points for the adatom's vibrations in the DFT code, 2 runs (65 atoms): 38 to 39 s each on one H100.", "PBEsol relaxation of a bulk metal in the DFT code (1 atoms): 8 s on 8 vCPUs (AMD EPYC).", "PBEsol relaxation of a clean slab, 2 runs (64 atoms): 22 to 318 s each on 16 vCPUs (AMD EPYC).", "PBEsol single point of a clean slab, with the search for lower states, in the DFT code (64 atoms): 333 s on 16 vCPUs (AMD EPYC).", "PBEsol states of a free atom in the DFT code (1 atoms): 22 s on 8 vCPUs (AMD EPYC).", "PBEsol points that settle a minimum, and its search for lower states, in the DFT code (65 atoms): 33 s on one H100.", "PBEsol points that settle a saddle, and its search for lower states, in the DFT code (65 atoms): 40 s on one H100.", "RPBE relaxation of a bulk metal in the DFT code (1 atoms): 8 s on 8 vCPUs (AMD EPYC).", "RPBE relaxation of a clean slab, 2 runs (64 atoms): 37 to 348 s each on 16 vCPUs (AMD EPYC).", "RPBE single point of a clean slab, with the search for lower states, in the DFT code (64 atoms): 356 s on 16 vCPUs (AMD EPYC).", "RPBE states of a free atom in the DFT code (1 atoms): 31 s on 8 vCPUs (AMD EPYC).", "RPBE points that settle a minimum, and its search for lower states, in the DFT code (65 atoms): 44 s on one H100.", "RPBE points that settle a saddle, and its search for lower states, in the DFT code (65 atoms): 45 s on one H100."]}